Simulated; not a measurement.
{"material": "amorphous SiO₂/largely crystalline HfO₂ with an oxide layer of 50% Lu and 50% Pa", "family": "dipole layers between amorphous silica and largely crystalline hafnia", "design": {"dopant": "Lu", "codopant": "Pa", "share": 50}, "added_cations_1e14_per_cm2": {"Lu": 3.63, "Pa": 3.63}, "method": "Learned potentials made this structure. NEP89 quenched the two films, and PET-MAD relaxed them, and then, with every mass set to 25 u, melted the middle of the stack at 5000 K, held it at 3200 K for 4.5 ps, cooled it to 1400 K in 9 ps and then to 100 K, and relaxed it. r²SCAN at 500 eV (PAW, Γ point, dipole correction) then relaxed it for up to 12 steps, towards 0.12 eV/Å. Atoms tagged 0 stayed where the potentials put them, and those tagged 2 moved as one body. The undoped stacks' and crystalline oxides' values were calculated beforehand in the DFT code, with the same PAW files. A threshold shift is the vacuum step of a blank, which is the same stack with a layer of HfO₂, less this stack's.", "check_against_measurements": "This method missed its check: for six elements, differences between mean shifts were 0.32 V off, where 0.25 was allowed and predicting no change gives 0.44. That supports a large change's direction, and not its size. The other quantities are unchecked. No measured shift was compared for Lu. No measured shift was compared for Pa.", "limits": "There is no silicon channel, gate metal or fixed charge, and the layer was put at the interface by hand. The potentials have no explicit long-range electrostatics. PET-MAD's energies favour large dipoles more than r²SCAN's do, so it probably exaggerates differences between layers. The slab's free faces can set its gap. The melt's height is fixed by an assumed volume for each oxide, which the added thickness mostly repeats.", "note": "This is one small glass. Its step scatters from glass to glass by 0.6 to 1.2 V, depending on the layer, so only the mean of many is a prediction. A state's shares are as the DFT code divides it among the atoms, and another division would give other shares.", "zero_of_the_shifts": "The blank only adds HfO₂ to HfO₂, which should shift nothing, yet its vacuum step lies 0.26 ± 0.05 V from that of the stack with no layer, for an unknown cause. So the zero of these shifts is unsure by about that much, and those from the blank were mostly more negative than the measured ones.", "threshold_shift_of_all_cells_V": {"mean": 0.011, "standard_error": 0.061, "cells": 128, "mean_from_the_stack_with_no_layer": 0.276}, "r2SCAN": {"vacuum_step_hafnia_less_silica_eV": -1.172, "slab_gap_eV": 3.189, "highest_filled_state_shares": {"O": 0.95, "Si": 0.0, "Hf": 0.01, "Pa": 0.03, "Lu": 0.01}, "lowest_empty_state_shares": {"O": 0.1, "Si": 0.0, "Hf": 0.0, "Pa": 0.89, "Lu": 0.0}, "threshold_shift_V": 0.118, "largest_force_left_eV_per_angstrom": 0.099, "dopants": {"Lu": {"effective_coordination_number": 5.12, "oxygen_bond_angstrom": 2.238, "share_of_its_oxygens_on_Si": 0.56, "share_of_its_oxygens_on_Hf": 0.44}, "Pa": {"effective_coordination_number": 5.83, "oxygen_bond_angstrom": 2.204, "share_of_its_oxygens_on_Si": 0.36, "share_of_its_oxygens_on_Hf": 0.5}}, "Si_O_Si_bridges": 39, "oxygens_on_one_Si": 17, "O_O_bonds": 0}, "structure_from_the_learned_potentials": {"cell_angstrom": [10.5, 10.5, 29.0], "elements": "O Si O O O Si Si Si Si O O Si O O Si O O Si O O O Si O O O O O Si Si Si O O O O O Si O Si O Si O O O Si Si O O O Si Si O O Si O Si O O O O O O Si O O Si O O O O O O Si Hf O O Hf O Hf O Hf O O Hf O Hf O O O O O Hf Hf Hf O O Hf O O O Hf O Hf O Hf O O O O Hf Hf Hf Hf O Hf O O O Hf O O O O O Hf O Hf O O O O Hf O O O O Hf O O O O O Hf O O O O O Pa Lu O Lu O O O O Pa O Pa O Lu Lu O O O O O O Pa", "tags": "000101101000011110101101111000110100010111000001100111101000011001010111222211211122221111112221221122221111221112222112212122111112211121222211111111111111111111111111", "positions_angstrom": [[9.705, 2.914, 5.088], [5.353, 4.503, 6.498], [2.316, 9.972, 5.612], [6.187, 3.475, 10.372], [0.91, 6.389, 7.428], [8.52, 0.187, 16.93], [3.918, 1.262, 13.424], [0.956, 6.766, 5.829], [2.589, 7.542, 11.29], [6.154, 0.969, 7.694], [7.594, 1.298, 5.526], [10.492, 2.656, 8.238], [0.578, 3.699, 7.142], [6.485, 8.772, 9.447], [5.258, 3.717, 11.74], [1.822, 7.386, 9.823], [1.746, 10.239, 10.296], [9.18, 1.547, 5.864], [4.862, 0.628, 10.188], [6.654, 5.392, 6.119], [1.277, 3.559, 11.502], [1.551, 10.11, 11.925], [1.204, 1.643, 8.616], [10.443, 10.252, 12.271], [6.52, 2.739, 15.584], [2.623, 0.645, 12.61], [7.908, 7.313, 15.284], [7.882, 5.614, 7.124], [3.874, 9.891, 6.149], [2.011, 6.292, 8.614], [5.65, 8.372, 15.227], [6.286, 6.126, 9.806], [5.508, 2.968, 5.981], [4.079, 8.084, 11.236], [10.183, 0.298, 5.514], [0.75, 9.684, 6.078], [4.953, 0.424, 5.446], [7.295, 7.406, 9.33], [9.308, 1.839, 7.463], [2.359, 4.654, 10.974], [9.757, 0.133, 9.758], [3.868, 4.175, 11.073], [0.666, 5.363, 5.006], [6.073, 1.426, 6.128], [3.725, 6.947, 6.311], [9.153, 5.271, 6.28], [5.13, 4.514, 8.119], [2.074, 4.875, 9.377], [10.174, 3.361, 11.13], [10.303, 4.247, 5.821], [4.221, 5.457, 5.854], [9.982, 3.442, 9.529], [0.744, 0.112, 9.077], [7.742, 0.03, 11.666], [6.313, 4.612, 9.226], [3.804, 10.355, 7.713], [9.502, 2.002, 11.617], [2.442, 7.147, 5.375], [4.506, 8.368, 6.074], [0.769, 9.697, 7.711], [0.193, 8.203, 5.612], [7.031, 8.357, 14.384], [5.135, 0.169, 13.492], [7.91, 7.113, 7.775], [4.909, 0.551, 8.663], [2.253, 6.005, 11.895], [7.689, 4.542, 8.346], [4.806, 2.489, 12.701], [3.37, 6.848, 7.908], [1.774, 8.546, 12.32], [8.39, 7.208, 10.515], [9.236, 0.415, 11.314], [0.907, 6.537, 23.556], [0.898, 2.535, 21.988], [0.906, 5.06, 22.172], [4.405, 1.283, 23.568], [9.43, 9.328, 16.723], [1.068, 10.429, 19.353], [2.656, 5.387, 23.988], [1.015, 3.058, 19.751], [6.681, 7.899, 12.855], [8.024, 9.655, 14.302], [6.154, 3.946, 22.462], [6.156, 0.135, 23.994], [0.903, 1.28, 23.568], [7.902, 10.314, 22.174], [7.898, 3.459, 18.35], [8.473, 4.728, 14.396], [2.391, 9.015, 20.283], [2.312, 1.375, 20.001], [7.91, 4.091, 16.222], [4.305, 1.847, 19.909], [7.905, 6.536, 23.558], [4.401, 7.784, 21.98], [0.905, 10.315, 22.166], [1.38, 5.132, 17.208], [2.653, 2.577, 23.942], [7.9, 2.536, 21.982], [9.439, 3.791, 20.365], [9.302, 7.737, 18.111], [6.157, 7.826, 23.936], [7.904, 1.285, 23.566], [4.406, 10.311, 22.179], [2.655, 3.945, 22.466], [10.21, 1.407, 19.769], [2.944, 3.751, 20.378], [0.535, 6.689, 15.211], [5.934, 6.205, 19.104], [6.154, 9.198, 22.464], [9.654, 9.201, 22.452], [6.28, 10.123, 18.651], [4.328, 4.928, 19.334], [6.028, 5.08, 16.234], [4.405, 6.531, 23.563], [2.648, 7.829, 23.933], [9.647, 2.581, 23.944], [7.9, 7.786, 21.973], [1.011, 6.946, 19.953], [3.125, 6.556, 19.888], [9.656, 5.391, 23.986], [4.404, 5.06, 22.173], [6.174, 4.048, 20.374], [9.655, 7.832, 23.923], [4.223, 8.302, 19.818], [4.401, 2.532, 21.983], [2.653, 9.197, 22.458], [4.538, 3.03, 18.32], [1.325, 0.285, 17.484], [9.368, 6.516, 19.846], [1.405, 3.025, 17.755], [7.83, 5.19, 19.544], [9.656, 0.137, 23.984], [6.155, 5.385, 23.986], [10.281, 8.834, 19.652], [3.446, 1.852, 14.889], [8.226, 2.097, 19.813], [2.65, 0.134, 23.987], [6.033, 9.018, 20.362], [7.904, 5.064, 22.171], [0.907, 7.786, 21.97], [6.152, 2.577, 23.937], [9.653, 3.948, 22.467], [4.326, 0.027, 19.069], [8.285, 0.439, 18.545], [0.791, 7.104, 17.914], [6.122, 4.806, 12.549], [1.02, 5.039, 19.267], [1.005, 1.627, 15.817], [5.781, 9.426, 11.365], [9.482, 4.597, 11.874], [10.059, 8.646, 14.549], [8.171, 5.951, 17.623], [0.292, 2.835, 14.158], [6.345, 1.286, 19.921], [2.149, 4.356, 15.452], [7.932, 6.085, 12.365], [3.506, 5.266, 17.522], [6.129, 7.089, 16.911], [4.781, 8.412, 17.918], [4.362, 3.573, 16.186], [6.82, 0.934, 14.546], [6.897, 0.079, 16.575], [10.081, 4.394, 16.409], [7.408, 8.421, 18.179], [9.135, 1.471, 16.158], [0.804, 10.425, 14.82], [9.53, 7.096, 13.082], [0.224, 4.909, 14.275]]}, "structure_after_r2SCAN": {"cell_angstrom": [10.5, 10.5, 29.0], "elements": "O Si O O O Si Si Si Si O O Si O O Si O O Si O O O Si O O O O O Si Si Si O O O O O Si O Si O Si O O O Si Si O O O Si Si O O Si O Si O O O O O O Si O O Si O O O O O O Si Hf O O Hf O Hf O Hf O O Hf O Hf O O O O O Hf Hf Hf O O Hf O O O Hf O Hf O Hf O O O O Hf Hf Hf Hf O Hf O O O Hf O O O O O Hf O Hf O O O O Hf O O O O Hf O O O O O Hf O O O O O Pa Lu O Lu O O O O Pa O Pa O Lu Lu O O O O O O Pa", "tags": "000101101000011110101101111000110100010111000001100111101000011001010111222211211122221111112221221122221111221112222112212122111112211121222211111111111111111111111111", "positions_angstrom": [[9.705, 2.914, 5.088], [5.353, 4.503, 6.498], [2.316, 9.972, 5.612], [6.263, 3.484, 10.348], [0.91, 6.389, 7.428], [8.729, 0.136, 16.567], [4.073, 1.21, 13.277], [0.956, 6.766, 5.829], [2.542, 7.495, 11.277], [6.154, 0.969, 7.694], [7.594, 1.298, 5.526], [10.492, 2.656, 8.238], [0.578, 3.699, 7.142], [6.611, 8.772, 9.507], [5.382, 3.758, 11.723], [1.767, 7.361, 9.828], [1.765, 10.199, 10.254], [9.18, 1.547, 5.864], [4.868, 0.593, 10.187], [6.654, 5.392, 6.119], [1.457, 3.439, 11.375], [1.614, 10.12, 11.889], [1.204, 1.643, 8.616], [10.506, 10.281, 12.215], [6.905, 2.668, 15.069], [2.772, 0.624, 12.458], [7.919, 7.038, 14.867], [7.882, 5.614, 7.124], [3.874, 9.891, 6.149], [2.011, 6.292, 8.614], [5.859, 8.419, 15.023], [6.292, 6.148, 9.781], [5.508, 2.968, 5.981], [4.043, 7.992, 11.201], [10.183, 0.298, 5.514], [0.75, 9.684, 6.078], [4.953, 0.424, 5.446], [7.367, 7.379, 9.34], [9.308, 1.839, 7.463], [2.465, 4.624, 10.916], [9.753, 0.171, 9.759], [3.999, 4.29, 11.087], [0.666, 5.363, 5.006], [6.073, 1.426, 6.128], [3.725, 6.947, 6.311], [9.153, 5.271, 6.28], [5.13, 4.514, 8.119], [2.158, 4.865, 9.339], [10.333, 3.366, 11.067], [10.303, 4.247, 5.821], [4.221, 5.457, 5.854], [9.996, 3.469, 9.502], [0.743, 0.11, 9.065], [7.802, 0.252, 11.807], [6.32, 4.636, 9.212], [3.804, 10.355, 7.713], [9.61, 2.064, 11.618], [2.442, 7.147, 5.375], [4.506, 8.368, 6.074], [0.769, 9.697, 7.711], [0.193, 8.203, 5.612], [7.216, 8.318, 14.16], [5.274, 0.11, 13.26], [7.91, 7.113, 7.775], [4.909, 0.551, 8.663], [2.218, 5.948, 11.873], [7.689, 4.542, 8.346], [4.915, 2.484, 12.608], [3.37, 6.848, 7.908], [1.781, 8.539, 12.309], [8.505, 7.071, 10.459], [9.303, 0.493, 11.317], [1.094, 6.523, 23.133], [1.085, 2.521, 21.565], [1.093, 5.046, 21.749], [4.592, 1.269, 23.145], [9.631, 9.249, 16.435], [1.216, 10.395, 19.072], [2.843, 5.373, 23.565], [1.204, 3.046, 19.289], [6.858, 7.931, 12.615], [8.322, 9.508, 14.138], [6.341, 3.932, 22.039], [6.344, 0.121, 23.571], [1.09, 1.266, 23.145], [8.089, 10.3, 21.751], [8.106, 3.411, 17.946], [8.747, 4.663, 14.06], [2.574, 8.988, 19.885], [2.478, 1.361, 19.628], [8.117, 3.986, 15.871], [4.473, 1.816, 19.49], [8.092, 6.522, 23.136], [4.588, 7.77, 21.557], [1.092, 10.301, 21.743], [1.596, 5.31, 16.791], [2.84, 2.563, 23.519], [8.087, 2.522, 21.559], [9.613, 3.784, 19.94], [9.42, 7.816, 17.977], [6.344, 7.812, 23.513], [8.091, 1.271, 23.143], [4.593, 10.297, 21.756], [2.842, 3.931, 22.043], [10.381, 1.422, 19.371], [3.11, 3.744, 19.965], [0.932, 6.631, 15.137], [6.075, 6.244, 18.779], [6.341, 9.184, 22.041], [9.841, 9.187, 22.029], [6.408, 10.13, 18.174], [4.512, 4.916, 18.974], [6.252, 4.932, 15.977], [4.592, 6.517, 23.14], [2.835, 7.815, 23.51], [9.834, 2.567, 23.521], [8.087, 7.772, 21.55], [1.21, 6.872, 19.636], [3.299, 6.517, 19.541], [9.843, 5.377, 23.563], [4.591, 5.046, 21.75], [6.362, 4.032, 19.955], [9.842, 7.818, 23.5], [4.412, 8.27, 19.404], [4.588, 2.518, 21.56], [2.84, 9.183, 22.035], [4.691, 3.032, 17.925], [1.451, 0.201, 17.206], [9.57, 6.476, 19.58], [1.676, 3.003, 17.335], [8.053, 5.147, 19.188], [9.843, 0.123, 23.561], [6.342, 5.371, 23.564], [10.304, 8.916, 19.526], [3.608, 1.764, 14.743], [8.398, 2.048, 19.408], [2.837, 0.12, 23.564], [6.202, 9.038, 19.931], [8.091, 5.05, 21.748], [1.094, 7.772, 21.546], [6.339, 2.563, 23.514], [9.84, 3.934, 22.044], [4.471, 0.03, 18.605], [8.469, 0.357, 18.188], [0.93, 7.251, 17.686], [6.264, 4.81, 12.55], [1.204, 5.036, 18.814], [1.263, 1.559, 15.562], [5.699, 9.326, 11.34], [9.779, 4.684, 11.754], [10.433, 8.559, 14.384], [8.361, 5.998, 17.352], [0.588, 2.804, 13.944], [6.503, 1.278, 19.476], [2.44, 4.405, 15.095], [8.13, 6.051, 12.347], [3.755, 5.354, 17.151], [6.267, 6.983, 16.609], [4.924, 8.369, 17.516], [4.48, 3.615, 15.84], [7.169, 0.878, 13.987], [7.122, 0.135, 16.18], [10.346, 4.419, 16.042], [7.514, 8.405, 17.721], [9.453, 1.39, 15.848], [1.152, 10.323, 14.564], [9.849, 6.938, 13.016], [0.498, 4.889, 13.962]]}, "run_times": ["melt and quench of 2 cells with the learned potential PET-MAD, 64 runs (168 atoms): 2,762 to 5,632 s each on 4 vCPUs (AMD EPYC, Intel Xeon).", "r²SCAN relaxation, 128 runs (168 atoms): 359 to 2,607 s each on 16 vCPUs (AMD EPYC, Intel Xeon).", "HSE06 single point, 4 runs (168 atoms): 468 to 1,078 s each on 16 vCPUs (AMD EPYC, Intel Xeon)."]}